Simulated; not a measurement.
{"formula": "MgTi2O4", "space_group": "I4_1/a", "property": "band gap and magnetic moments under pressure", "method": {"name": "r²SCAN+U (U = 1.4 eV on Ti), from cells of slightly less and more volume with the shape and atoms relaxed, at 0 K", "program": "dft", "known_error": "In our tests of r²SCAN on nine mostly stiff crystals without moments, the gap's dE/d ln V was on average 1.0 eV from the measured one and its dE/dP 7 meV per GPa, though a soft crystal's error per GPa can be many times that, and those tests say nothing of a magnet's slopes."}, "notes": ["The remaining notes are on the crystal's structure and ground state.", "r²SCAN+U can choose the wrong magnetic order, or give one to a crystal that really has none.", "A U can give moments to a compound with one d electron that really has none, as it does the metal SrVO₃, and VO₂, whose ions really pair.", "With a U, an order of the d orbitals can distort a crystal far more than it really does."], "structure": {"origin_choice": 2, "cell": {"a": 6.038, "c": 8.625}, "sites": [["Mg", "4a", 0, 0.25, 0.125], ["Ti", "8d", 0, 0, 0.5], ["O", "16f", 0.0116, 0.0211, 0.7442]], "relaxed_in": "r²SCAN+U (U = 1.4 eV on Ti)", "starting_structure": "a calculated one from the Materials Project"}, "values": {"gap_slope_with_pressure_meV_per_GPa": -22.2, "gap_slope_with_log_volume_eV": 3.61, "least_direct_gap_slope_with_log_volume_eV": 3.67, "log_moment_slope_with_log_volume": 0.35, "hydrostatic_bulk_modulus_GPa": 163}, "ground_state": {"method": "r²SCAN+U", "program": "dft", "energy_above_hull_meV_per_atom": 0, "band_gap_eV": 0.96, "magnetic_order": "antiferromagnetic"}, "notes_on_the_results": {"notes": ["With 2% less and more volume (steps of 0.02 in ln V), and the shape and atoms relaxed, in the same magnetic order, the pressure changes by +3.39 and −3.12 GPa, which is a bulk modulus of 163 GPa. Each 1% of volume changes a by 0.29% and c by 0.42%.", "The r²SCAN+U gap changes by −72 meV when squeezed and by +72 meV when stretched, so dE/d ln V is 3.61 eV and dE/dP is −22.2 meV per GPa.", "The least direct gap changes by −74 meV when squeezed and by +73 meV when stretched, so its dE/d ln V is 3.67 eV and its dE/dP is −22.6 meV per GPa.", "The integral of the spin density's size, which is 0.28 μB per atom, changes by −0.71% when squeezed and by +0.68% when stretched, so d ln m/d ln V is 0.35.", "The remaining notes are on the crystal's structure and ground state.", "The crystal's relaxation began in space group Fd-3m with 14 atoms in the primitive cell, and didn't keep that symmetry."]}, "run_times": {"this_property": ["r²SCAN+U relaxation in a fixed cell, 5 runs (28 atoms, 108 k-points, spin-polarised): from 87 s (1 step) to 5.7 min (5 steps) on 16 vCPUs, summing to 17 min.", "r²SCAN+U single point with band energies, 3 runs (28 atoms, 108 k-points, bands at 19 k-points, spin-polarised): 60 to 76 s each on 16 vCPUs (Intel Xeon), summing to 3.5 min.", "Together these used 5.4 vCPU-hours."]}}